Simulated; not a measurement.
{"formula": "Zr4RhPt", "space_group": "Cmmm", "property": "electric field gradients and quadrupole couplings", "method": {"name": "r²SCAN", "program": "dft", "known_error": "These runs use's own PAW data, which differ from the ground state's."}, "notes": ["The gradients are for atoms at rest. Vzz is the tensor's principal value of largest size. A coupling is the size of eQVzz/h, for the isotope's tabulated quadrupole moment Q (Stone, IAEA, INDC(NDS)-0833, 2021). A site's number counts its element's sites in the structure's order.", "Spin–orbit coupling is left out, which can move the gradients at and beside Pt. In our tests it moved some heavy elements' by next to nothing, and Bi's in Bi₂Se₃ by over half.", "We haven't compared a gradient at Pt with measurement, so the known error doesn't cover it."], "caution": "Some of these results are doubtful; see the notes after them.", "structure": {"cell": {"a": 4.725, "b": 10.551, "c": 4.722}, "sites": [["Zr", "4i", 0, 0.3447, 0], ["Zr", "4j", 0, 0.1545, 0.5], ["Rh", "2a", 0, 0, 0], ["Pt", "2c", 0.5, 0, 0.5]], "relaxed_in": "r²SCAN", "starting_structure": "a calculated one from the Open Quantum Materials Database"}, "values": {"sites": {"Zr1": {"Vzz_1e21_V_per_m2": 3.74, "asymmetry": 0.4, "isotope": "91Zr", "quadrupole_coupling_size_MHz": 15.9, "highest_NQR_line_MHz": 4.64}, "Zr2": {"Vzz_1e21_V_per_m2": 4.68, "asymmetry": 0.33, "isotope": "91Zr", "quadrupole_coupling_size_MHz": 19.9, "highest_NQR_line_MHz": 5.86}, "Rh": {"Vzz_1e21_V_per_m2": -5.35, "asymmetry": 0.07}, "Pt": {"Vzz_1e21_V_per_m2": -15.8, "asymmetry": 0.05, "Vzz_axis": "along b"}}}, "ground_state": {"method": "r²SCAN", "program": "dft", "energy_above_hull_meV_per_atom": 31, "magnetic_order": "none"}, "notes_on_the_results": {"notes": ["By Löwdin's projections in the DFT code, Pt's d orbitals hold 8.93 electrons, and dxy + dx²−y² − (dxz + dyz)/2 − dz² is +0.04, with z along the axis of Vzz. These counts move charge from anions to cations, so they compare only between sites with like neighbours, and to about 0.03 electron. A positive imbalance makes Vzz more positive, but uneven p orbitals, which aren't counted, often outweigh it.", "The gradient at Pt is what is left of large parts that cancel.", "At Zr1, Zr2 and Rh, a coarser mesh of k-points may change the gradient by up to a quarter, or by 0.04 × 10²¹ V/m² where it is small.", "The remaining notes are on the crystal's structure and ground state.", "The crystal lies 31 meV per atom above another structure of this formula, one from Alexandria in space group I422."]}, "run_times": {"this_property": ["r²SCAN single point with electric field gradients (6 atoms, 3,456 k-points): 89 s on 4 vCPUs (Intel Xeon).", "r²SCAN single point with electric field gradients on a coarser k-mesh as a check (6 atoms, 1,512 k-points): 40 s on 4 vCPUs (Intel Xeon).", "r²SCAN single point (6 atoms, 864 k-points): 28 s on 4 vCPUs (Intel Xeon).", "Together these used 10 vCPU-minutes."]}}